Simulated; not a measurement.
{"material": "amorphous Tm₀.₇Sc₀.₃O₁.₅ on GaN", "family": "amorphous insulators on GaN and silicon carbide", "design": {"channel": "GaN", "host": "Tm", "guest": "Sc", "share": 0.3, "nitrogen": 0}, "what": "one periodic stack of amorphous Tm₀.₇Sc₀.₃O₁.₅ and GaN(0001), with two interfaces", "formula": "Ga120Sc12Tm28H18N120O69", "method": "Quenched from the melt with the learned potential PET-MAD, and partly relaxed in r²SCAN (our DFT code) with the channel's inner planes held. The barriers use this stack's line-up, HSE06 edges for the channel, and dielectric-dependent PBE0 edges for the vibrating glass. The channel is two mirrored halves, whose backs are capped with hydrogen and face each other across a gap.", "check_against_measurements": {"summary": "Barriers for holes were compared with 18 photoemission values from three groups, mostly of simple oxides on GaN. A change of insulator within one group's values was 0.63 eV off, against 1.03 eV for predicting no change, but among the metal oxides alone it was hardly better than predicting no change. Barriers for electrons failed the same check (1.6 eV off, no better than no change), and oxynitrides, the interface's own dipole and the other properties are unchecked.", "properties": {"barrier for holes": {"bar": "missed, with an error in a change of 0.63 eV, where 0.5 was allowed and predicting no change gives 1.03", "least_change_taken_as_resolved": "0.65 eV"}}, "failed": {"barrier for electrons": "an error in a change of 1.63 eV, against a bar of 0.50 and 1.60 for predicting no change"}}, "known_limit": "Against 12 measured cases on GaN and SiC, ten of this method's conduction edges were within about 0.8 eV, as often high as low. MgO's was about 3 eV too low, and that of an oxide of Al and Ti 1.5 eV too high. So a change in the barrier for electrons between insulators was no better than predicting none. Where our DFT code holds a lanthanide's 4f shell in the core, it uses pslibrary's PAW files with an added f projector. That projector was set by agreement with VASP, so a repeat in VASP isn't wholly independent.", "caveats": ["The learned potential treated Tm as Lu. DFT has Tm with its 4f shell in the core, so the edges leave out any 4f levels.", "By our own rule, a cell is partly crystallised if its cations' strongest Bragg peak is over half a perfect crystal's. Glassy ones have 0.15 to 0.4 of it, and some lie between.", "The hybrid's gaps of these glasses can miss those of real films by about 2 eV either way. Silica's is 9.9 eV against a measured 8.9 (Afanas'ev and Stesmans, 2000), and MgO's barriers on GaN are 2.3 eV for holes and 0.1 for electrons, against a measured 1.2 and 2.8 (Supardan and colleagues, 2019)."], "quench_ps": 13.8, "partly_crystallised": false, "strongest_bragg_peak_of_the_cations": 0.453, "barriers_ev": {"electrons": 1.561, "holes": 1.142}, "r2scan_gap_at_one_k_point_ev": 2.179, "largest_force_left_ev_angstrom": 0.059, "structure_from_learned_potential": {"lattice_angstrom": [[9.567, 5.524, 0.0], [-9.567, 5.524, 0.0], [0.0, 0.0, 44.677]], "sites_fractional": [["Ga", 0.9963, 0.4994, 0.6285], ["Ga", 0.1622, 0.8333, 0.6287], ["Ga", 0.9979, 0.9982, 0.6264], ["Ga", 0.1629, 0.3338, 0.6261], ["Ga", 0.3262, 0.6634, 0.6285], ["Ga", 0.3299, 0.1644, 0.6288], ["Ga", 0.4927, 0.4958, 0.6277], ["Ga", 0.6629, 0.8321, 0.62], ["Ga", 0.4935, 0.9995, 0.6291], ["Ga", 0.6613, 0.3333, 0.6264], ["Ga", 0.8302, 0.6659, 0.628], ["Ga", 0.8271, 0.1657, 0.6263], ["N", 0.1625, 0.6673, 0.6137], ["N", 0.3284, 0.9972, 0.6135], ["N", 0.1642, 0.1657, 0.6134], ["N", 0.3299, 0.5006, 0.6127], ["N", 0.4952, 0.8326, 0.6144], ["N", 0.495, 0.3314, 0.6129], ["N", 0.6618, 0.6639, 0.6136], ["N", 0.8304, 0.9994, 0.6125], ["N", 0.6604, 0.1647, 0.6133], ["N", 0.8292, 0.4995, 0.6133], ["N", 0.9961, 0.8316, 0.6132], ["N", 0.994, 0.3323, 0.613], ["Ga", 0.1658, 0.6668, 0.5702], ["Ga", 0.3324, 0.9997, 0.5702], ["Ga", 0.1674, 0.1669, 0.5698], ["Ga", 0.3331, 0.5003, 0.5696], ["Ga", 0.4971, 0.8333, 0.5694], ["Ga", 0.499, 0.3326, 0.5697], ["Ga", 0.6663, 0.6643, 0.5691], ["Ga", 0.8348, 0.0016, 0.5685], ["Ga", 0.6655, 0.1664, 0.5697], ["Ga", 0.8333, 0.4998, 0.5699], ["Ga", 0.0002, 0.8329, 0.5697], ["Ga", 0.9995, 0.334, 0.5696], ["N", 0.0, 0.5, 0.5556], ["N", 0.1667, 0.8333, 0.5556], ["N", 0.0, 0.0, 0.5556], ["N", 0.1667, 0.3333, 0.5556], ["N", 0.3333, 0.6667, 0.5556], ["N", 0.3333, 0.1667, 0.5556], ["N", 0.5, 0.5, 0.5556], ["N", 0.6667, 0.8333, 0.5556], ["N", 0.5, 0.0, 0.5556], ["N", 0.6667, 0.3333, 0.5556], ["N", 0.8333, 0.6667, 0.5556], ["N", 0.8333, 0.1667, 0.5556], ["Ga", 0.0, 0.5, 0.5117], ["Ga", 0.1667, 0.8333, 0.5117], ["Ga", 0.0, 0.0, 0.5117], ["Ga", 0.1667, 0.3333, 0.5117], ["Ga", 0.3333, 0.6667, 0.5117], ["Ga", 0.3333, 0.1667, 0.5117], ["Ga", 0.5, 0.5, 0.5117], ["Ga", 0.6667, 0.8333, 0.5117], ["Ga", 0.5, 0.0, 0.5117], ["Ga", 0.6667, 0.3333, 0.5117], ["Ga", 0.8333, 0.6667, 0.5117], ["Ga", 0.8333, 0.1667, 0.5117], ["N", 0.1667, 0.6667, 0.4974], ["N", 0.3333, 1.0, 0.4974], ["N", 0.1667, 0.1667, 0.4974], ["N", 0.3333, 0.5, 0.4974], ["N", 0.5, 0.8333, 0.4974], ["N", 0.5, 0.3333, 0.4974], ["N", 0.6667, 0.6667, 0.4974], ["N", 0.8333, 1.0, 0.4974], ["N", 0.6667, 0.1667, 0.4974], ["N", 0.8333, 0.5, 0.4974], ["N", 0.0, 0.8333, 0.4974], ["N", 1.0, 0.3333, 0.4974], ["Ga", 0.1667, 0.6667, 0.4536], ["Ga", 0.3333, 1.0, 0.4536], ["Ga", 0.1667, 0.1667, 0.4536], ["Ga", 0.3333, 0.5, 0.4536], ["Ga", 0.5, 0.8333, 0.4536], ["Ga", 0.5, 0.3333, 0.4536], ["Ga", 0.6667, 0.6667, 0.4536], ["Ga", 0.8333, 1.0, 0.4536], ["Ga", 0.6667, 0.1667, 0.4536], ["Ga", 0.8333, 0.5, 0.4536], ["Ga", 0.0, 0.8333, 0.4536], ["Ga", 1.0, 0.3333, 0.4536], ["N", 0.0, 0.5, 0.4393], ["N", 0.1667, 0.8333, 0.4393], ["N", 0.0, 0.0, 0.4393], ["N", 0.1667, 0.3333, 0.4393], ["N", 0.3333, 0.6667, 0.4393], ["N", 0.3333, 0.1667, 0.4393], ["N", 0.5, 0.5, 0.4393], ["N", 0.6667, 0.8333, 0.4393], ["N", 0.5, 0.0, 0.4393], ["N", 0.6667, 0.3333, 0.4393], ["N", 0.8333, 0.6667, 0.4393], ["N", 0.8333, 0.1667, 0.4393], ["Ga", 0.0, 0.5, 0.3955], ["Ga", 0.1667, 0.8333, 0.3955], ["Ga", 0.0, 0.0, 0.3955], ["Ga", 0.1667, 0.3333, 0.3955], ["Ga", 0.3333, 0.6667, 0.3955], ["Ga", 0.3333, 0.1667, 0.3955], ["Ga", 0.5, 0.5, 0.3955], ["Ga", 0.6667, 0.8333, 0.3955], ["Ga", 0.5, 0.0, 0.3955], ["Ga", 0.6667, 0.3333, 0.3955], ["Ga", 0.8333, 0.6667, 0.3955], ["Ga", 0.8333, 0.1667, 0.3955], ["N", 0.1667, 0.6667, 0.3812], ["N", 0.3333, 1.0, 0.3812], ["N", 0.1667, 0.1667, 0.3812], ["N", 0.3333, 0.5, 0.3812], ["N", 0.5, 0.8333, 0.3812], ["N", 0.5, 0.3333, 0.3812], ["N", 0.6667, 0.6667, 0.3812], ["N", 0.8333, 1.0, 0.3812], ["N", 0.6667, 0.1667, 0.3812], ["N", 0.8333, 0.5, 0.3812], ["N", 0.0, 0.8333, 0.3812], ["N", 1.0, 0.3333, 0.3812], ["H", 0.3333, 1.0, 0.3583], ["H", 0.1667, 0.1667, 0.3583], ["H", 0.3333, 0.5, 0.3583], ["H", 0.5, 0.8333, 0.3583], ["H", 0.6667, 0.6667, 0.3583], ["H", 0.6667, 0.1667, 0.3583], ["H", 0.8333, 0.5, 0.3583], ["H", 0.0, 0.8333, 0.3583], ["H", 1.0, 0.3333, 0.3583], ["Ga", 0.0066, 0.5032, 0.9991], ["Ga", 0.1733, 0.8347, 0.002], ["Ga", 0.0084, 0.0036, 0.0003], ["Ga", 0.1744, 0.3373, 0.0011], ["Ga", 0.3384, 0.67, 0.0001], ["Ga", 0.3405, 0.1694, 0.0011], ["Ga", 0.5076, 0.5027, 0.0002], ["Ga", 0.6689, 0.8339, 0.0021], ["Ga", 0.5064, 0.0049, 0.9994], ["Ga", 0.6747, 0.3365, 0.9993], ["Ga", 0.8374, 0.6683, 0.0007], ["Ga", 0.8402, 0.169, 0.0003], ["N", 0.1712, 0.6669, 0.0147], ["N", 0.3399, 0.0028, 0.015], ["N", 0.1727, 0.1692, 0.0146], ["N", 0.3411, 0.505, 0.0146], ["N", 0.5028, 0.8366, 0.0147], ["N", 0.5074, 0.3355, 0.0143], ["N", 0.6713, 0.668, 0.0152], ["N", 0.8401, 0.0018, 0.0142], ["N", 0.6733, 0.1703, 0.0143], ["N", 0.8398, 0.5025, 0.0139], ["N", 0.0052, 0.8354, 0.0146], ["N", 0.0062, 0.3375, 0.0144], ["Ga", 0.167, 0.666, 0.0583], ["Ga", 0.3347, 0.0005, 0.0584], ["Ga", 0.1673, 0.1669, 0.0583], ["Ga", 0.3346, 0.501, 0.0581], ["Ga", 0.4999, 0.8339, 0.0582], ["Ga", 0.5014, 0.3338, 0.058], ["Ga", 0.6671, 0.6664, 0.0585], ["Ga", 0.8346, 0.0006, 0.0581], ["Ga", 0.6674, 0.1672, 0.0579], ["Ga", 0.8342, 0.5, 0.0578], ["Ga", 0.0004, 0.8336, 0.0583], ["Ga", 0.0007, 0.3342, 0.058], ["N", 0.0, 0.5, 0.0725], ["N", 0.1667, 0.8333, 0.0725], ["N", 0.0, 0.0, 0.0725], ["N", 0.1667, 0.3333, 0.0725], ["N", 0.3333, 0.6667, 0.0725], ["N", 0.3333, 0.1667, 0.0725], ["N", 0.5, 0.5, 0.0725], ["N", 0.6667, 0.8333, 0.0725], ["N", 0.5, 0.0, 0.0725], ["N", 0.6667, 0.3333, 0.0725], ["N", 0.8333, 0.6667, 0.0725], ["N", 0.8333, 0.1667, 0.0725], ["Ga", 0.0, 0.5, 0.1163], ["Ga", 0.1667, 0.8333, 0.1163], ["Ga", 0.0, 0.0, 0.1163], ["Ga", 0.1667, 0.3333, 0.1163], ["Ga", 0.3333, 0.6667, 0.1163], ["Ga", 0.3333, 0.1667, 0.1163], ["Ga", 0.5, 0.5, 0.1163], ["Ga", 0.6667, 0.8333, 0.1163], ["Ga", 0.5, 0.0, 0.1163], ["Ga", 0.6667, 0.3333, 0.1163], ["Ga", 0.8333, 0.6667, 0.1163], ["Ga", 0.8333, 0.1667, 0.1163], ["N", 0.1667, 0.6667, 0.1306], ["N", 0.3333, 1.0, 0.1306], ["N", 0.1667, 0.1667, 0.1306], ["N", 0.3333, 0.5, 0.1306], ["N", 0.5, 0.8333, 0.1306], ["N", 0.5, 0.3333, 0.1306], ["N", 0.6667, 0.6667, 0.1306], ["N", 0.8333, 1.0, 0.1306], ["N", 0.6667, 0.1667, 0.1306], ["N", 0.8333, 0.5, 0.1306], ["N", 0.0, 0.8333, 0.1306], ["N", 1.0, 0.3333, 0.1306], ["Ga", 0.1667, 0.6667, 0.1744], ["Ga", 0.3333, 1.0, 0.1744], ["Ga", 0.1667, 0.1667, 0.1744], ["Ga", 0.3333, 0.5, 0.1744], ["Ga", 0.5, 0.8333, 0.1744], ["Ga", 0.5, 0.3333, 0.1744], ["Ga", 0.6667, 0.6667, 0.1744], ["Ga", 0.8333, 1.0, 0.1744], ["Ga", 0.6667, 0.1667, 0.1744], ["Ga", 0.8333, 0.5, 0.1744], ["Ga", 0.0, 0.8333, 0.1744], ["Ga", 1.0, 0.3333, 0.1744], ["N", 0.0, 0.5, 0.1887], ["N", 0.1667, 0.8333, 0.1887], ["N", 0.0, 0.0, 0.1887], ["N", 0.1667, 0.3333, 0.1887], ["N", 0.3333, 0.6667, 0.1887], ["N", 0.3333, 0.1667, 0.1887], ["N", 0.5, 0.5, 0.1887], ["N", 0.6667, 0.8333, 0.1887], ["N", 0.5, 0.0, 0.1887], ["N", 0.6667, 0.3333, 0.1887], ["N", 0.8333, 0.6667, 0.1887], ["N", 0.8333, 0.1667, 0.1887], ["Ga", 0.0, 0.5, 0.2325], ["Ga", 0.1667, 0.8333, 0.2325], ["Ga", 0.0, 0.0, 0.2325], ["Ga", 0.1667, 0.3333, 0.2325], ["Ga", 0.3333, 0.6667, 0.2325], ["Ga", 0.3333, 0.1667, 0.2325], ["Ga", 0.5, 0.5, 0.2325], ["Ga", 0.6667, 0.8333, 0.2325], ["Ga", 0.5, 0.0, 0.2325], ["Ga", 0.6667, 0.3333, 0.2325], ["Ga", 0.8333, 0.6667, 0.2325], ["Ga", 0.8333, 0.1667, 0.2325], ["N", 0.1667, 0.6667, 0.2469], ["N", 0.3333, 1.0, 0.2469], ["N", 0.1667, 0.1667, 0.2469], ["N", 0.3333, 0.5, 0.2469], ["N", 0.5, 0.8333, 0.2469], ["N", 0.5, 0.3333, 0.2469], ["N", 0.6667, 0.6667, 0.2469], ["N", 0.8333, 1.0, 0.2469], ["N", 0.6667, 0.1667, 0.2469], ["N", 0.8333, 0.5, 0.2469], ["N", 0.0, 0.8333, 0.2469], ["N", 1.0, 0.3333, 0.2469], ["H", 0.3333, 1.0, 0.2697], ["H", 0.1667, 0.1667, 0.2697], ["H", 0.3333, 0.5, 0.2697], ["H", 0.5, 0.8333, 0.2697], ["H", 0.6667, 0.6667, 0.2697], ["H", 0.6667, 0.1667, 0.2697], ["H", 0.8333, 0.5, 0.2697], ["H", 0.0, 0.8333, 0.2697], ["H", 1.0, 0.3333, 0.2697], ["O", 0.5166, 0.1675, 0.7204], ["Tm", 0.5453, 0.8854, 0.8175], ["Tm", 0.5017, 0.3262, 0.9328], ["Tm", 0.0232, 0.3271, 0.9333], ["Sc", 0.9709, 0.838, 0.6935], ["Sc", 0.0227, 0.8417, 0.8748], ["O", 0.0234, 0.9954, 0.9577], ["Sc", 0.7444, 0.2143, 0.8157], ["O", 0.8345, 0.6731, 0.9593], ["O", 0.6063, 0.2944, 0.7991], ["O", 0.8351, 0.8228, 0.8916], ["Tm", 0.4738, 0.327, 0.6971], ["Tm", 0.5227, 0.8503, 0.933], ["O", 0.0404, 0.0247, 0.8536], ["O", 0.4562, 0.6313, 0.8407], ["O", 0.4743, 0.4779, 0.668], ["O", 0.1796, 0.5235, 0.9055], ["O", 0.5572, 0.2021, 0.9016], ["O", 0.8183, 0.8166, 0.7285], ["O", 0.1864, 0.3504, 0.9603], ["Tm", 0.8427, 0.5437, 0.8111], ["O", 0.4917, 0.6731, 0.9033], ["O", 0.9068, 0.1903, 0.8354], ["O", 0.7012, 0.8436, 0.8386], ["O", 0.8163, 0.317, 0.7201], ["O", 0.3226, 0.8296, 0.7243], ["O", 0.4953, 0.0097, 0.67], ["O", 0.9677, 0.988, 0.7793], ["O", 0.1906, 0.8407, 0.9607], ["O", 0.982, 0.6842, 0.7193], ["Sc", 0.1604, 0.1564, 0.7496], ["O", 0.0331, 0.6764, 0.7834], ["O", 0.3536, 0.845, 0.8435], ["Sc", 0.1794, 0.6921, 0.9323], ["O", 0.6865, 0.3457, 0.9572], ["O", 0.9896, 0.5104, 0.6691], ["Sc", 0.6348, 0.3518, 0.8671], ["O", 0.6825, 0.0583, 0.7837], ["O", 0.9798, 0.9921, 0.6675], ["O", 0.8671, 0.3552, 0.9064], ["O", 0.666, 0.827, 0.961], ["O", 0.3491, 0.8315, 0.9045], ["O", 0.0003, 0.716, 0.8419], ["Tm", 0.8263, 0.5056, 0.6954], ["Tm", 0.8397, 0.0189, 0.8696], ["Tm", 0.4212, 0.2961, 0.8109], ["O", 0.3513, 0.3467, 0.9052], ["O", 0.6969, 0.0016, 0.9053], ["Tm", 0.6342, 0.6519, 0.8751], ["O", 0.6536, 0.462, 0.7287], ["O", 0.1268, 0.9795, 0.7262], ["O", 0.8605, 0.3777, 0.7823], ["O", 0.7691, 0.6539, 0.7815], ["O", 0.2892, 0.2976, 0.7202], ["O", 0.4547, 0.4902, 0.7898], ["Sc", 0.6458, 0.6378, 0.7433], ["O", 0.4248, 0.2133, 0.8541], ["O", 0.3382, 0.157, 0.6693], ["Tm", 0.8521, 0.529, 0.9295], ["O", 0.1861, 0.5313, 0.7281], ["Tm", 0.4192, 0.025, 0.8736], ["Tm", 0.6958, 0.1719, 0.931], ["O", 0.3082, 0.6496, 0.6689], ["Tm", 0.323, 0.9977, 0.7008], ["Sc", 0.6178, 0.6553, 0.8092], ["Tm", 0.3311, 0.6689, 0.8731], ["Sc", 0.2202, 0.2045, 0.8764], ["Tm", 0.007, 0.3712, 0.7525], ["O", 0.3402, 0.6774, 0.958], ["O", 0.2474, 0.1455, 0.7873], ["Tm", 0.6667, 0.2988, 0.7543], ["O", 0.6546, 0.528, 0.8387], ["O", 0.1574, 0.5379, 0.8404], ["Sc", 0.193, 0.9977, 0.9399], ["O", 0.5059, 0.4907, 0.9592], ["O", 0.6035, 0.0723, 0.8441], ["Tm", 0.3134, 0.4861, 0.6945], ["O", 0.6047, 0.7812, 0.7737], ["O", 0.344, 0.1608, 0.9595], ["O", 0.0281, 0.7133, 0.9088], ["O", 0.1538, 0.8413, 0.6706], ["Tm", 0.3521, 0.5044, 0.9342], ["O", 0.0322, 0.2207, 0.8918], ["O", 0.1467, 0.3315, 0.6668], ["Tm", 0.9806, 0.8058, 0.76], ["Tm", 0.9907, 0.3732, 0.8664], ["Tm", 0.7943, 0.9734, 0.759], ["Tm", 0.173, 0.716, 0.8176], ["Tm", 0.3866, 0.7103, 0.7484], ["O", 0.6704, 0.4938, 0.8999], ["Tm", 0.989, 0.1646, 0.6882], ["O", 0.5307, 0.0165, 0.9586], ["O", 0.9662, 0.1642, 0.7349], ["O", 0.131, 0.333, 0.7835], ["Tm", 0.8348, 0.8416, 0.9392], ["O", 0.2142, 0.0148, 0.8945], ["O", 0.0183, 0.5174, 0.9569], ["Sc", 0.6623, 0.1715, 0.689], ["O", 0.8568, 0.1815, 0.9595], ["O", 0.4842, 0.6232, 0.7228], ["O", 0.6585, 0.3322, 0.6684], ["O", 0.8137, 0.3855, 0.8458], ["Sc", 0.2866, 0.4904, 0.8112], ["O", 0.2479, 0.3144, 0.8374], ["O", 0.8288, 0.672, 0.6688], ["Tm", 0.1585, 0.6691, 0.6966], ["O", 0.8108, 0.1444, 0.6677], ["O", 0.3265, 0.6877, 0.7928], ["Tm", 0.0674, 0.1476, 0.8139]]}, "structure_after_r2scan": {"lattice_angstrom": [[9.567, 5.524, 0.0], [-9.567, 5.524, 0.0], [0.0, 0.0, 44.677]], "sites_fractional": [["Ga", 0.9951, 0.498, 0.6287], ["Ga", 0.1614, 0.8324, 0.6289], ["Ga", 0.9971, 0.9971, 0.6265], ["Ga", 0.1618, 0.3327, 0.6259], ["Ga", 0.3255, 0.6624, 0.6286], ["Ga", 0.3292, 0.1632, 0.6289], ["Ga", 0.492, 0.4947, 0.6279], ["Ga", 0.6625, 0.8316, 0.6207], ["Ga", 0.4925, 0.9979, 0.6295], ["Ga", 0.6601, 0.332, 0.6267], ["Ga", 0.8293, 0.6648, 0.6281], ["Ga", 0.8262, 0.1647, 0.6265], ["N", 0.1613, 0.6661, 0.6138], ["N", 0.3279, 0.9962, 0.6136], ["N", 0.1635, 0.1647, 0.6134], ["N", 0.3293, 0.4996, 0.6128], ["N", 0.4947, 0.8316, 0.6143], ["N", 0.4943, 0.3305, 0.613], ["N", 0.6611, 0.6633, 0.6137], ["N", 0.8299, 0.9988, 0.6126], ["N", 0.6596, 0.1638, 0.6134], ["N", 0.8281, 0.4983, 0.6135], ["N", 0.9955, 0.8306, 0.6132], ["N", 0.9928, 0.3313, 0.613], ["Ga", 0.1656, 0.6668, 0.5704], ["Ga", 0.3323, 0.9995, 0.5704], ["Ga", 0.1674, 0.1668, 0.5699], ["Ga", 0.333, 0.5003, 0.5698], ["Ga", 0.4971, 0.8333, 0.5696], ["Ga", 0.4989, 0.3324, 0.5699], ["Ga", 0.6662, 0.6643, 0.5693], ["Ga", 0.8346, 0.0015, 0.5687], ["Ga", 0.6653, 0.1663, 0.57], ["Ga", 0.8332, 0.4996, 0.5701], ["Ga", 0.0002, 0.8327, 0.5699], ["Ga", 0.9993, 0.334, 0.5697], ["N", 0.0, 0.5, 0.5556], ["N", 0.1667, 0.8333, 0.5556], ["N", 0.0, 0.0, 0.5556], ["N", 0.1667, 0.3333, 0.5556], ["N", 0.3333, 0.6667, 0.5556], ["N", 0.3333, 0.1667, 0.5556], ["N", 0.5, 0.5, 0.5556], ["N", 0.6667, 0.8333, 0.5556], ["N", 0.5, 0.0, 0.5556], ["N", 0.6667, 0.3333, 0.5556], ["N", 0.8333, 0.6667, 0.5556], ["N", 0.8333, 0.1667, 0.5556], ["Ga", 0.0, 0.5, 0.5117], ["Ga", 0.1667, 0.8333, 0.5117], ["Ga", 0.0, 0.0, 0.5117], ["Ga", 0.1667, 0.3333, 0.5117], ["Ga", 0.3333, 0.6667, 0.5117], ["Ga", 0.3333, 0.1667, 0.5117], ["Ga", 0.5, 0.5, 0.5117], ["Ga", 0.6667, 0.8333, 0.5117], ["Ga", 0.5, 0.0, 0.5117], ["Ga", 0.6667, 0.3333, 0.5117], ["Ga", 0.8333, 0.6667, 0.5117], ["Ga", 0.8333, 0.1667, 0.5117], ["N", 0.1667, 0.6667, 0.4974], ["N", 0.3333, 1.0, 0.4974], ["N", 0.1667, 0.1667, 0.4974], ["N", 0.3333, 0.5, 0.4974], ["N", 0.5, 0.8333, 0.4974], ["N", 0.5, 0.3333, 0.4974], ["N", 0.6667, 0.6667, 0.4974], ["N", 0.8333, 1.0, 0.4974], ["N", 0.6667, 0.1667, 0.4974], ["N", 0.8333, 0.5, 0.4974], ["N", 0.0, 0.8333, 0.4974], ["N", 1.0, 0.3333, 0.4974], ["Ga", 0.1667, 0.6667, 0.4536], ["Ga", 0.3333, 1.0, 0.4536], ["Ga", 0.1667, 0.1667, 0.4536], ["Ga", 0.3333, 0.5, 0.4536], ["Ga", 0.5, 0.8333, 0.4536], ["Ga", 0.5, 0.3333, 0.4536], ["Ga", 0.6667, 0.6667, 0.4536], ["Ga", 0.8333, 1.0, 0.4536], ["Ga", 0.6667, 0.1667, 0.4536], ["Ga", 0.8333, 0.5, 0.4536], ["Ga", 0.0, 0.8333, 0.4536], ["Ga", 1.0, 0.3333, 0.4536], ["N", 0.0, 0.5, 0.4393], ["N", 0.1667, 0.8333, 0.4393], ["N", 0.0, 0.0, 0.4393], ["N", 0.1667, 0.3333, 0.4393], ["N", 0.3333, 0.6667, 0.4393], ["N", 0.3333, 0.1667, 0.4393], ["N", 0.5, 0.5, 0.4393], ["N", 0.6667, 0.8333, 0.4393], ["N", 0.5, 0.0, 0.4393], ["N", 0.6667, 0.3333, 0.4393], ["N", 0.8333, 0.6667, 0.4393], ["N", 0.8333, 0.1667, 0.4393], ["Ga", 0.0, 0.5, 0.3955], ["Ga", 0.1667, 0.8333, 0.3955], ["Ga", 0.0, 0.0, 0.3955], ["Ga", 0.1667, 0.3333, 0.3955], ["Ga", 0.3333, 0.6667, 0.3955], ["Ga", 0.3333, 0.1667, 0.3955], ["Ga", 0.5, 0.5, 0.3955], ["Ga", 0.6667, 0.8333, 0.3955], ["Ga", 0.5, 0.0, 0.3955], ["Ga", 0.6667, 0.3333, 0.3955], ["Ga", 0.8333, 0.6667, 0.3955], ["Ga", 0.8333, 0.1667, 0.3955], ["N", 0.1667, 0.6667, 0.3812], ["N", 0.3333, 1.0, 0.3812], ["N", 0.1667, 0.1667, 0.3812], ["N", 0.3333, 0.5, 0.3812], ["N", 0.5, 0.8333, 0.3812], ["N", 0.5, 0.3333, 0.3812], ["N", 0.6667, 0.6667, 0.3812], ["N", 0.8333, 1.0, 0.3812], ["N", 0.6667, 0.1667, 0.3812], ["N", 0.8333, 0.5, 0.3812], ["N", 0.0, 0.8333, 0.3812], ["N", 1.0, 0.3333, 0.3812], ["H", 0.3333, 1.0, 0.3583], ["H", 0.1667, 0.1667, 0.3583], ["H", 0.3333, 0.5, 0.3583], ["H", 0.5, 0.8333, 0.3583], ["H", 0.6667, 0.6667, 0.3583], ["H", 0.6667, 0.1667, 0.3583], ["H", 0.8333, 0.5, 0.3583], ["H", 0.0, 0.8333, 0.3583], ["H", 1.0, 0.3333, 0.3583], ["Ga", 0.0058, 0.5037, 0.9991], ["Ga", 0.173, 0.8347, 0.0021], ["Ga", 0.008, 0.0038, 0.0002], ["Ga", 0.1737, 0.3378, 0.0015], ["Ga", 0.3377, 0.6698, 0.0004], ["Ga", 0.3391, 0.1683, 0.001], ["Ga", 0.5069, 0.5018, 0.0004], ["Ga", 0.667, 0.8325, 0.0029], ["Ga", 0.5063, 0.0053, 0.9996], ["Ga", 0.6742, 0.3367, 0.9992], ["Ga", 0.8367, 0.6706, 0.9997], ["Ga", 0.8399, 0.1696, 0.0008], ["N", 0.1705, 0.6669, 0.0149], ["N", 0.3396, 0.0026, 0.0151], ["N", 0.1722, 0.1693, 0.0146], ["N", 0.3413, 0.5052, 0.0148], ["N", 0.5018, 0.8369, 0.015], ["N", 0.5065, 0.3342, 0.0144], ["N", 0.6709, 0.667, 0.0155], ["N", 0.8394, 0.0014, 0.0143], ["N", 0.6732, 0.1711, 0.0145], ["N", 0.8391, 0.5043, 0.0135], ["N", 0.0049, 0.8358, 0.0146], ["N", 0.0059, 0.3384, 0.0147], ["Ga", 0.1669, 0.666, 0.0582], ["Ga", 0.3347, 0.0006, 0.0583], ["Ga", 0.1673, 0.1668, 0.0582], ["Ga", 0.3347, 0.5012, 0.0581], ["Ga", 0.4995, 0.8339, 0.0583], ["Ga", 0.5012, 0.3335, 0.0579], ["Ga", 0.6672, 0.666, 0.0585], ["Ga", 0.8346, 0.0006, 0.0581], ["Ga", 0.6672, 0.1673, 0.0579], ["Ga", 0.8341, 0.5005, 0.0575], ["Ga", 0.0001, 0.8333, 0.0581], ["Ga", 0.0007, 0.3345, 0.058], ["N", 0.0, 0.5, 0.0725], ["N", 0.1667, 0.8333, 0.0725], ["N", 0.0, 0.0, 0.0725], ["N", 0.1667, 0.3333, 0.0725], ["N", 0.3333, 0.6667, 0.0725], ["N", 0.3333, 0.1667, 0.0725], ["N", 0.5, 0.5, 0.0725], ["N", 0.6667, 0.8333, 0.0725], ["N", 0.5, 0.0, 0.0725], ["N", 0.6667, 0.3333, 0.0725], ["N", 0.8333, 0.6667, 0.0725], ["N", 0.8333, 0.1667, 0.0725], ["Ga", 0.0, 0.5, 0.1163], ["Ga", 0.1667, 0.8333, 0.1163], ["Ga", 0.0, 0.0, 0.1163], ["Ga", 0.1667, 0.3333, 0.1163], ["Ga", 0.3333, 0.6667, 0.1163], ["Ga", 0.3333, 0.1667, 0.1163], ["Ga", 0.5, 0.5, 0.1163], ["Ga", 0.6667, 0.8333, 0.1163], ["Ga", 0.5, 0.0, 0.1163], ["Ga", 0.6667, 0.3333, 0.1163], ["Ga", 0.8333, 0.6667, 0.1163], ["Ga", 0.8333, 0.1667, 0.1163], ["N", 0.1667, 0.6667, 0.1306], ["N", 0.3333, 1.0, 0.1306], ["N", 0.1667, 0.1667, 0.1306], ["N", 0.3333, 0.5, 0.1306], ["N", 0.5, 0.8333, 0.1306], ["N", 0.5, 0.3333, 0.1306], ["N", 0.6667, 0.6667, 0.1306], ["N", 0.8333, 1.0, 0.1306], ["N", 0.6667, 0.1667, 0.1306], ["N", 0.8333, 0.5, 0.1306], ["N", 0.0, 0.8333, 0.1306], ["N", 1.0, 0.3333, 0.1306], ["Ga", 0.1667, 0.6667, 0.1744], ["Ga", 0.3333, 1.0, 0.1744], ["Ga", 0.1667, 0.1667, 0.1744], ["Ga", 0.3333, 0.5, 0.1744], ["Ga", 0.5, 0.8333, 0.1744], ["Ga", 0.5, 0.3333, 0.1744], ["Ga", 0.6667, 0.6667, 0.1744], ["Ga", 0.8333, 1.0, 0.1744], ["Ga", 0.6667, 0.1667, 0.1744], ["Ga", 0.8333, 0.5, 0.1744], ["Ga", 0.0, 0.8333, 0.1744], ["Ga", 1.0, 0.3333, 0.1744], ["N", 0.0, 0.5, 0.1887], ["N", 0.1667, 0.8333, 0.1887], ["N", 0.0, 0.0, 0.1887], ["N", 0.1667, 0.3333, 0.1887], ["N", 0.3333, 0.6667, 0.1887], ["N", 0.3333, 0.1667, 0.1887], ["N", 0.5, 0.5, 0.1887], ["N", 0.6667, 0.8333, 0.1887], ["N", 0.5, 0.0, 0.1887], ["N", 0.6667, 0.3333, 0.1887], ["N", 0.8333, 0.6667, 0.1887], ["N", 0.8333, 0.1667, 0.1887], ["Ga", 0.0, 0.5, 0.2325], ["Ga", 0.1667, 0.8333, 0.2325], ["Ga", 0.0, 0.0, 0.2325], ["Ga", 0.1667, 0.3333, 0.2325], ["Ga", 0.3333, 0.6667, 0.2325], ["Ga", 0.3333, 0.1667, 0.2325], ["Ga", 0.5, 0.5, 0.2325], ["Ga", 0.6667, 0.8333, 0.2325], ["Ga", 0.5, 0.0, 0.2325], ["Ga", 0.6667, 0.3333, 0.2325], ["Ga", 0.8333, 0.6667, 0.2325], ["Ga", 0.8333, 0.1667, 0.2325], ["N", 0.1667, 0.6667, 0.2469], ["N", 0.3333, 1.0, 0.2469], ["N", 0.1667, 0.1667, 0.2469], ["N", 0.3333, 0.5, 0.2469], ["N", 0.5, 0.8333, 0.2469], ["N", 0.5, 0.3333, 0.2469], ["N", 0.6667, 0.6667, 0.2469], ["N", 0.8333, 1.0, 0.2469], ["N", 0.6667, 0.1667, 0.2469], ["N", 0.8333, 0.5, 0.2469], ["N", 0.0, 0.8333, 0.2469], ["N", 1.0, 0.3333, 0.2469], ["H", 0.3333, 1.0, 0.2697], ["H", 0.1667, 0.1667, 0.2697], ["H", 0.3333, 0.5, 0.2697], ["H", 0.5, 0.8333, 0.2697], ["H", 0.6667, 0.6667, 0.2697], ["H", 0.6667, 0.1667, 0.2697], ["H", 0.8333, 0.5, 0.2697], ["H", 0.0, 0.8333, 0.2697], ["H", 1.0, 0.3333, 0.2697], ["O", 0.5127, 0.1627, 0.7204], ["Tm", 0.5389, 0.8749, 0.8175], ["Tm", 0.4979, 0.3194, 0.9326], ["Tm", 0.0236, 0.3267, 0.9332], ["Sc", 0.9673, 0.8347, 0.6935], ["Sc", 0.0194, 0.8372, 0.8746], ["O", 0.0218, 0.9946, 0.9579], ["Sc", 0.7391, 0.2044, 0.8162], ["O", 0.8331, 0.6813, 0.9584], ["O", 0.6026, 0.2857, 0.8], ["O", 0.8335, 0.8174, 0.8909], ["Tm", 0.4702, 0.3238, 0.6976], ["Tm", 0.5189, 0.8468, 0.9335], ["O", 0.0364, 0.0215, 0.8538], ["O", 0.4536, 0.6301, 0.8404], ["O", 0.4734, 0.4755, 0.6681], ["O", 0.1786, 0.5214, 0.906], ["O", 0.5557, 0.1957, 0.9016], ["O", 0.8167, 0.8145, 0.7285], ["O", 0.1855, 0.3525, 0.961], ["Tm", 0.836, 0.5346, 0.811], ["O", 0.4908, 0.6718, 0.9031], ["O", 0.9043, 0.1858, 0.8352], ["O", 0.6992, 0.8356, 0.8381], ["O", 0.8118, 0.3117, 0.7203], ["O", 0.3193, 0.8267, 0.7245], ["O", 0.493, 0.005, 0.6703], ["O", 0.9658, 0.9842, 0.7793], ["O", 0.1897, 0.8387, 0.9611], ["O", 0.9788, 0.6804, 0.7191], ["Sc", 0.1556, 0.1528, 0.7494], ["O", 0.0258, 0.6651, 0.783], ["O", 0.3477, 0.8413, 0.8436], ["Sc", 0.1773, 0.6899, 0.9325], ["O", 0.6857, 0.3442, 0.9572], ["O", 0.986, 0.5065, 0.6693], ["Sc", 0.6311, 0.3474, 0.8672], ["O", 0.6762, 0.0512, 0.7838], ["O", 0.9765, 0.9887, 0.6674], ["O", 0.8668, 0.3553, 0.9068], ["O", 0.6561, 0.8179, 0.9624], ["O", 0.3477, 0.8305, 0.9047], ["O", 0.9922, 0.7065, 0.8419], ["Tm", 0.8217, 0.501, 0.6956], ["Tm", 0.8342, 0.012, 0.8689], ["Tm", 0.4211, 0.2962, 0.8115], ["O", 0.3462, 0.3409, 0.9058], ["O", 0.7108, 0.9928, 0.909], ["Tm", 0.6314, 0.6478, 0.8746], ["O", 0.6496, 0.4565, 0.7291], ["O", 0.1236, 0.9755, 0.7261], ["O", 0.8552, 0.3697, 0.7828], ["O", 0.7663, 0.6492, 0.7814], ["O", 0.2809, 0.2928, 0.7192], ["O", 0.4498, 0.4878, 0.7896], ["Sc", 0.644, 0.6343, 0.7432], ["O", 0.4232, 0.209, 0.8542], ["O", 0.3365, 0.1538, 0.6692], ["Tm", 0.8491, 0.5317, 0.9294], ["O", 0.1855, 0.5297, 0.7281], ["Tm", 0.4127, 0.0205, 0.8735], ["Tm", 0.6979, 0.1705, 0.9309], ["O", 0.3066, 0.649, 0.6688], ["Tm", 0.319, 0.9943, 0.7012], ["Sc", 0.6149, 0.6505, 0.8086], ["Tm", 0.3276, 0.6658, 0.8733], ["Sc", 0.2127, 0.201, 0.8769], ["Tm", 0.0041, 0.3694, 0.7528], ["O", 0.3382, 0.6752, 0.9585], ["O", 0.247, 0.1491, 0.7868], ["Tm", 0.6615, 0.2908, 0.7548], ["O", 0.6451, 0.5175, 0.8381], ["O", 0.1543, 0.5345, 0.8405], ["Sc", 0.1883, 0.9918, 0.9396], ["O", 0.5022, 0.483, 0.9597], ["O", 0.6053, 0.0585, 0.8457], ["Tm", 0.3114, 0.4848, 0.6943], ["O", 0.6022, 0.7762, 0.7735], ["O", 0.3396, 0.1546, 0.9595], ["O", 0.0291, 0.714, 0.909], ["O", 0.1508, 0.8383, 0.6706], ["Tm", 0.3525, 0.5025, 0.9343], ["O", 0.0295, 0.2174, 0.8917], ["O", 0.1445, 0.3306, 0.6663], ["Tm", 0.9774, 0.7995, 0.7599], ["Tm", 0.9869, 0.3687, 0.8662], ["Tm", 0.7919, 0.9696, 0.7588], ["Tm", 0.1678, 0.7106, 0.8176], ["Tm", 0.3854, 0.7073, 0.7485], ["O", 0.6657, 0.4892, 0.9], ["Tm", 0.9895, 0.1633, 0.6885], ["O", 0.5328, 0.0169, 0.959], ["O", 0.9628, 0.161, 0.7355], ["O", 0.126, 0.3308, 0.784], ["Tm", 0.8282, 0.8536, 0.9382], ["O", 0.2101, 0.012, 0.8944], ["O", 0.0156, 0.5178, 0.957], ["Sc", 0.6597, 0.1672, 0.6891], ["O", 0.858, 0.1833, 0.9603], ["O", 0.4819, 0.6181, 0.7229], ["O", 0.655, 0.3277, 0.6686], ["O", 0.8076, 0.3775, 0.846], ["Sc", 0.2828, 0.4868, 0.8112], ["O", 0.246, 0.3126, 0.8377], ["O", 0.8263, 0.6684, 0.6688], ["Tm", 0.1552, 0.666, 0.6967], ["O", 0.8095, 0.1427, 0.6677], ["O", 0.3247, 0.6858, 0.7932], ["Tm", 0.0653, 0.1449, 0.8139]]}, "definitions": "The barrier for holes is the channel's valence edge less the insulator's, and that for electrons is the insulator's conduction edge less the channel's. By our own rule, the glass's valence edge passes over one filled level for every 20 anions, which in oxides usually puts it 0.2 to 0.7 eV under the highest, and with nitrogen can put it further. Its conduction edge passes over up to as many empty levels that are spread over fewer than ten atoms.", "run_times": ["r²SCAN and HSE06 on the channel's crystal in our DFT code (4 atoms): 11 s on 16 vCPUs (Intel Xeon).", "melt, quench and vibrations of the glass with PET-MAD, 6 runs (100 atoms): 1,256 to 1,985 s each on 4 vCPUs (AMD EPYC, Intel Xeon).", "r²SCAN relaxation of the glass in our DFT code, 6 runs (100 atoms): 142 to 377 s each on 16 vCPUs (Intel Xeon).", "levels of the glass in our DFT code, once with HSE06 and twice with dielectric-dependent PBE0, 6 runs (100 atoms): 324 to 745 s each on 16 vCPUs (Intel Xeon).", "melt and quench of the insulator on the channel with PET-MAD, 10 runs (277 atoms): 905 to 1,553 s each on 16 vCPUs (AMD EPYC, Intel Xeon).", "r²SCAN relaxation of the stack in our DFT code, 10 runs (367 atoms): 356 to 975 s each on 16 vCPUs (Intel Xeon)."]}